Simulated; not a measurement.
{"material": "amorphous SiO₂/largely crystalline HfO₂ with an oxide layer of 75% Sm and 25% Al", "family": "dipole layers between amorphous silica and largely crystalline hafnia", "design": {"dopant": "Sm", "codopant": "Al", "share": 25}, "added_cations_1e14_per_cm2": {"Al": 1.81, "Sm": 5.44}, "method": "Learned potentials made this structure. NEP89 quenched the two films, and PET-MAD relaxed them, and then, with every mass set to 25 u, melted the middle of the stack at 5000 K, held it at 3200 K for 4.5 ps, cooled it to 1400 K in 9 ps and then to 100 K, and relaxed it. r²SCAN in our DFT code at 500 eV (PAW, Γ point, dipole correction) then relaxed it for up to 12 steps, towards 0.12 eV/Å. Atoms tagged 0 stayed where the potentials put them, and those tagged 2 moved as one body. The undoped stacks' and crystalline oxides' values were calculated beforehand in our DFT code, with the same PAW files. A threshold shift is the vacuum step of a blank, which is the same stack with a layer of HfO₂, less this stack's. The learned potential is poor for open 4f shells, so it melted Y in place of Sm, and only the DFT relaxation tells the two apart. There Sm is trivalent, with its 4f electrons held in the core, so their levels are left out of the gap.", "check_against_measurements": "This method missed its check: for six elements, differences between mean shifts were 0.32 V off, where 0.25 was allowed and predicting no change gives 0.44. That supports a large change's direction, and not its size. The other quantities are unchecked. Measured with Al alone, in other stacks: +40 mV for each 10¹⁴/cm² (Suarez-Segovia et al., IEEE Electron Device Letters), and +0.12 V for 0.56 nm of its oxide (Zheng et al., IEEE Transactions on Electron Devices, 2022). No measured shift was compared for Sm.", "limits": "There is no silicon channel, gate metal or fixed charge, and the layer was put at the interface by hand. The potentials have no explicit long-range electrostatics. PET-MAD's energies favour large dipoles more than r²SCAN's do, so it probably exaggerates differences between layers. The slab's free faces can set its gap. The melt's height is fixed by an assumed volume for each oxide, which the added thickness mostly repeats.", "note": "This is one small glass. Its step scatters from glass to glass by 0.6 to 1.2 V, depending on the layer, so only the mean of many is a prediction. A state's shares are as our DFT code divides it among the atoms, and another division would give other shares.", "caution": "Some of these results are doubtful; see the notes after them.", "zero_of_the_shifts": "The blank only adds HfO₂ to HfO₂, which should shift nothing, yet its vacuum step lies 0.26 ± 0.05 V from that of the stack with no layer, for an unknown cause. So the zero of these shifts is unsure by about that much, and those from the blank were mostly more negative than the measured ones.", "threshold_shift_of_all_cells_V": {"mean": -0.41, "standard_error": 0.08, "cells": 128, "mean_from_the_stack_with_no_layer": -0.145}, "r2SCAN": {"vacuum_step_hafnia_less_silica_eV": -0.272, "slab_gap_eV": 4.271, "highest_filled_state_shares": {"O": 0.96, "Si": 0.0, "Hf": 0.04, "Sm": 0.0, "Al": 0.0}, "lowest_empty_state_shares": {"O": 0.66, "Si": 0.12, "Hf": 0.08, "Sm": 0.13, "Al": 0.01}, "threshold_shift_V": -1.221, "largest_force_left_eV_per_angstrom": 0.441, "dopants": {"Al": {"effective_coordination_number": 4.43, "oxygen_bond_angstrom": 1.79, "share_of_its_oxygens_on_Si": 0.11, "share_of_its_oxygens_on_Hf": 0.67}, "Sm": {"effective_coordination_number": 5.39, "oxygen_bond_angstrom": 2.339, "share_of_its_oxygens_on_Si": 0.21, "share_of_its_oxygens_on_Hf": 0.79}}, "Si_O_Si_bridges": 44, "oxygens_on_one_Si": 8, "O_O_bonds": 0}, "HSE06_on_that_structure": {"vacuum_step_hafnia_less_silica_eV": -0.354, "slab_gap_eV": 5.303}, "structure_from_the_learned_potentials": {"cell_angstrom": [10.5, 10.5, 29.0], "elements": "O Si Si O O Si Si O O Si O O Si O O O O O Si O O O O O O O O O Si O O Si O O O Si Si O O O Si O O O Si O O Si O O Si Si Si O Si O O O O Si O O Si Si Si O Si Si O O O O Hf Hf O Hf Hf O O O Hf Hf O O O O O O O O O O Hf O O O Hf Hf Hf O O O O O O Hf O Hf O O O O O O O O O Hf Hf Hf O O O Hf O O O Hf O O Hf Hf Hf O O Hf O O Hf O O Hf O Hf O O O O O Sm O O Sm Sm Al Sm Sm O O O Sm O O Al", "tags": "10001011111010010011000010101010111011110000100001011100011010100010011012111211221212221212222112122111222112121122222121111112121121222211112211111111111111111111", "positions_angstrom": [[10.406, 0.022, 10.004], [2.773, 7.508, 6.05], [5.548, 6.995, 6.854], [3.584, 1.217, 7.795], [0.476, 3.25, 10.327], [3.217, 6.475, 8.56], [10.247, 4.68, 10.448], [3.596, 10.442, 12.654], [4.322, 10.22, 10.117], [4.823, 9.946, 11.669], [7.583, 2.666, 9.141], [2.497, 7.604, 7.65], [5.271, 7.419, 13.427], [8.548, 8.969, 5.892], [0.393, 4.509, 6.629], [1.202, 2.406, 17.693], [6.854, 7.806, 7.366], [10.115, 5.268, 8.992], [3.847, 1.135, 9.398], [8.906, 0.007, 12.155], [9.142, 8.653, 8.462], [6.147, 5.694, 6.092], [2.276, 0.732, 5.663], [8.913, 0.657, 7.429], [2.471, 1.592, 10.096], [10.33, 0.14, 5.285], [4.938, 5.955, 12.635], [8.212, 4.478, 7.336], [10.469, 10.462, 11.65], [4.796, 1.503, 5.513], [0.78, 1.323, 12.102], [2.027, 4.667, 6.582], [2.906, 6.666, 10.11], [0.762, 9.281, 12.333], [5.032, 2.146, 9.802], [0.05, 9.358, 8.883], [6.072, 3.298, 9.389], [5.138, 8.413, 12.09], [6.204, 0.207, 12.01], [3.915, 7.751, 14.288], [6.69, 4.342, 6.793], [7.545, 0.778, 5.169], [4.416, 7.71, 5.898], [2.776, 3.269, 6.173], [7.614, 0.671, 11.416], [5.593, 3.934, 7.935], [2.401, 5.958, 5.614], [9.656, 5.201, 7.444], [9.346, 6.672, 6.833], [7.673, 2.244, 11.732], [8.824, 0.057, 5.897], [1.576, 2.419, 11.149], [1.528, 7.102, 10.892], [0.808, 8.16, 9.842], [1.202, 10.078, 5.99], [2.55, 5.073, 8.07], [4.798, 6.534, 8.214], [0.613, 5.785, 11.22], [4.744, 3.541, 13.151], [6.364, 1.635, 5.926], [5.924, 4.34, 10.657], [6.475, 1.238, 7.508], [8.31, 3.583, 12.358], [3.366, 1.736, 6.28], [7.773, 1.135, 8.491], [0.888, 9.844, 7.58], [5.658, 4.538, 12.254], [8.456, 7.984, 7.158], [6.737, 3.186, 5.681], [7.085, 4.425, 13.063], [7.663, 0.245, 9.831], [1.851, 8.677, 5.397], [4.583, 1.664, 19.995], [4.57, 2.257, 23.405], [1.4, 3.587, 14.726], [8.15, 1.82, 19.806], [9.631, 9.399, 18.471], [2.819, 1.109, 23.83], [6.209, 10.179, 16.524], [10.154, 7.616, 19.231], [2.817, 10.175, 22.302], [6.322, 10.173, 22.3], [3.76, 4.673, 15.431], [4.57, 3.51, 21.824], [9.436, 3.269, 13.4], [6.322, 8.8, 23.77], [9.82, 8.8, 23.782], [8.081, 8.762, 21.819], [2.823, 5.286, 20.295], [2.818, 6.362, 23.831], [6.321, 0.245, 20.212], [4.57, 0.786, 22.015], [9.817, 4.92, 22.306], [8.069, 6.038, 22.011], [6.321, 1.108, 23.828], [9.739, 5.323, 20.233], [8.256, 6.698, 19.842], [4.569, 7.508, 23.402], [5.461, 3.591, 15.161], [1.062, 8.762, 21.819], [8.072, 3.512, 21.822], [9.02, 9.013, 16.581], [6.612, 4.885, 16.141], [6.591, 1.914, 15.385], [1.069, 0.789, 22.013], [2.816, 4.921, 22.309], [4.568, 6.035, 22.016], [1.069, 6.158, 19.655], [6.222, 2.796, 19.74], [6.321, 3.55, 23.777], [2.384, 3.277, 12.213], [8.072, 0.789, 22.01], [9.73, 0.147, 20.189], [6.353, 5.695, 20.134], [1.069, 3.511, 21.826], [2.816, 8.801, 23.77], [6.32, 6.36, 23.829], [8.072, 2.256, 23.404], [6.32, 4.922, 22.306], [6.412, 4.41, 18.224], [4.571, 8.76, 21.819], [10.034, 2.6, 19.608], [1.047, 5.018, 18.057], [6.333, 9.697, 18.469], [8.133, 0.557, 18.185], [0.982, 10.273, 18.244], [8.119, 3.271, 18.274], [8.071, 7.508, 23.402], [7.787, 8.515, 19.118], [9.815, 3.548, 23.78], [2.463, 8.97, 13.472], [1.191, 1.428, 19.488], [1.066, 7.509, 23.403], [2.88, 0.098, 20.18], [9.816, 6.356, 23.831], [9.82, 10.17, 22.304], [9.82, 1.105, 23.831], [1.067, 6.036, 22.015], [4.349, 6.557, 19.743], [3.949, 1.848, 15.513], [4.521, 5.332, 18.255], [10.04, 3.588, 17.68], [2.82, 3.551, 23.781], [1.069, 2.255, 23.408], [7.868, 5.994, 18.053], [9.648, 2.311, 16.059], [5.195, 3.003, 17.272], [4.965, 8.279, 18.755], [8.822, 4.532, 11.16], [8.25, 0.571, 15.925], [1.881, 10.168, 14.849], [9.615, 4.945, 15.928], [8.025, 6.521, 15.904], [2.988, 9.415, 18.344], [10.152, 3.588, 14.916], [2.961, 3.802, 17.381], [2.784, 5.027, 13.537], [4.603, 0.586, 18.19], [6.626, 7.311, 14.268], [2.53, 7.516, 19.184], [2.385, 1.655, 14.109], [2.957, 2.604, 19.465], [2.118, 7.182, 12.429], [5.272, 1.248, 16.542]]}, "structure_after_r2SCAN": {"cell_angstrom": [10.5, 10.5, 29.0], "elements": "O Si Si O O Si Si O O Si O O Si O O O O O Si O O O O O O O O O Si O O Si O O O Si Si O O O Si O O O Si O O Si O O Si Si Si O Si O O O O Si O O Si Si Si O Si Si O O O O Hf Hf O Hf Hf O O O Hf Hf O O O O O O O O O O Hf O O O Hf Hf Hf O O O O O O Hf O Hf O O O O O O O O O Hf Hf Hf O O O Hf O O O Hf O O Hf Hf Hf O O Hf O O Hf O O Hf O Hf O O O O O Sm O O Sm Sm Al Sm Sm O O O Sm O O Al", "tags": "10001011111010010011000010101010111011110000100001011100011010100010011012111211221212221212222112122111222112121122222121111112121121222211112211111111111111111111", "positions_angstrom": [[10.336, -0.05, 10.068], [2.773, 7.508, 6.05], [5.548, 6.995, 6.854], [3.584, 1.217, 7.795], [0.463, 3.3, 10.439], [3.217, 6.475, 8.56], [10.243, 4.73, 10.458], [3.49, 10.431, 12.547], [4.289, 10.339, 10.029], [4.763, 10.119, 11.582], [7.584, 2.659, 9.13], [2.497, 7.604, 7.65], [5.403, 7.664, 13.133], [8.548, 8.969, 5.892], [0.393, 4.509, 6.629], [1.174, 2.584, 17.204], [6.854, 7.806, 7.366], [10.115, 5.268, 8.992], [3.779, 1.255, 9.404], [8.731, -0.037, 12.203], [9.142, 8.653, 8.462], [6.147, 5.694, 6.092], [2.276, 0.732, 5.663], [8.913, 0.657, 7.429], [2.402, 1.664, 10.146], [10.33, 0.14, 5.285], [5.119, 6.226, 12.343], [8.212, 4.478, 7.336], [10.316, 10.405, 11.726], [4.796, 1.503, 5.513], [0.548, 1.304, 12.138], [2.027, 4.667, 6.582], [2.899, 6.627, 10.111], [0.588, 9.332, 12.586], [4.949, 2.291, 9.816], [0.05, 9.358, 8.883], [6.087, 3.32, 9.357], [5.302, 8.626, 11.802], [6.055, 0.538, 11.959], [4.081, 7.968, 14.033], [6.69, 4.342, 6.793], [7.545, 0.778, 5.169], [4.416, 7.71, 5.898], [2.776, 3.269, 6.173], [7.538, 0.76, 11.412], [5.593, 3.934, 7.935], [2.401, 5.958, 5.614], [9.656, 5.201, 7.444], [9.346, 6.672, 6.833], [7.844, 2.311, 11.725], [8.824, 0.057, 5.897], [1.479, 2.36, 11.282], [1.537, 7.143, 10.865], [0.834, 8.184, 9.825], [1.202, 10.078, 5.99], [2.55, 5.073, 8.07], [4.798, 6.534, 8.214], [0.632, 5.823, 11.248], [4.706, 3.818, 12.8], [6.364, 1.635, 5.926], [6.064, 4.493, 10.478], [6.475, 1.238, 7.508], [8.33, 3.767, 12.193], [3.366, 1.736, 6.28], [7.773, 1.135, 8.491], [0.888, 9.844, 7.58], [5.717, 4.772, 12.023], [8.456, 7.984, 7.158], [6.737, 3.186, 5.681], [7.087, 4.537, 12.936], [7.626, 0.272, 9.843], [1.851, 8.677, 5.397], [4.498, 1.972, 19.572], [4.509, 2.608, 22.964], [1.374, 4.12, 14.8], [8.074, 2.117, 19.36], [9.543, 9.731, 18.064], [2.758, 1.459, 23.388], [6.067, 10.466, 16.082], [10.076, 7.963, 18.822], [2.756, 10.525, 21.86], [6.261, 10.524, 21.858], [3.896, 5.05, 15.07], [4.508, 3.86, 21.382], [9.646, 3.738, 13.059], [6.261, 9.151, 23.328], [9.759, 9.15, 23.34], [8.02, 9.112, 21.377], [2.767, 5.666, 19.855], [2.756, 6.712, 23.389], [6.281, 0.578, 19.783], [4.509, 1.136, 21.573], [9.756, 5.27, 21.864], [8.008, 6.388, 21.569], [6.26, 1.459, 23.387], [9.68, 5.669, 19.812], [8.202, 7.068, 19.483], [4.508, 7.858, 22.96], [5.571, 4.002, 14.82], [1.0, 9.112, 21.377], [8.011, 3.862, 21.38], [9.001, 9.285, 16.148], [6.662, 5.268, 15.794], [6.406, 2.162, 14.875], [1.008, 1.139, 21.571], [2.755, 5.271, 21.867], [4.507, 6.386, 21.574], [1.013, 6.521, 19.25], [6.173, 3.115, 19.312], [6.26, 3.9, 23.335], [2.213, 3.072, 12.485], [8.01, 1.139, 21.568], [9.626, 0.449, 19.761], [6.287, 6.036, 19.739], [1.007, 3.861, 21.384], [2.754, 9.151, 23.328], [6.258, 6.71, 23.387], [8.01, 2.606, 22.962], [6.258, 5.272, 21.864], [6.414, 4.749, 17.856], [4.509, 9.111, 21.377], [10.015, 2.87, 19.195], [0.963, 5.278, 17.725], [6.238, 10.031, 18.044], [8.062, 0.855, 17.71], [0.877, 10.574, 17.851], [8.103, 3.54, 17.817], [8.01, 7.858, 22.96], [7.699, 8.833, 18.645], [9.754, 3.898, 23.338], [2.466, 9.062, 13.522], [1.189, 1.671, 19.1], [1.005, 7.859, 22.961], [2.823, 0.43, 19.732], [9.755, 6.706, 23.389], [9.759, 10.52, 21.862], [9.758, 1.455, 23.389], [1.006, 6.387, 21.573], [4.289, 6.917, 19.279], [3.605, 2.105, 15.374], [4.536, 5.669, 17.832], [10.054, 3.844, 17.346], [2.758, 3.901, 23.34], [1.007, 2.605, 22.966], [7.846, 6.29, 17.746], [9.742, 2.539, 15.505], [5.251, 3.324, 16.81], [4.901, 8.608, 18.293], [8.713, 4.694, 10.94], [8.125, 0.804, 15.38], [2.086, 9.949, 15.205], [9.525, 5.269, 15.7], [8.117, 7.037, 15.633], [2.901, 9.689, 17.488], [10.129, 4.063, 14.644], [2.933, 4.14, 16.949], [2.766, 5.127, 13.244], [4.563, 0.939, 17.778], [6.786, 7.663, 13.908], [2.458, 7.799, 18.557], [1.673, 1.819, 14.616], [2.879, 2.931, 19.063], [2.13, 7.36, 12.356], [5.139, 1.57, 16.116]]}, "notes_on_the_results": {"known_limit": "Where our DFT code holds a lanthanide's 4f shell in the core, it uses pslibrary's PAW files with an added f projector. That projector was set by agreement with VASP, so a repeat in VASP isn't wholly independent. "}, "run_times": ["melt and quench of 2 cells with the learned potential PET-MAD, 64 runs (164 atoms): 2,030 to 4,439 s each on 4 vCPUs (AMD EPYC, Intel Xeon).", "r²SCAN relaxation in our DFT code, 128 runs (164 atoms): 111 to 1,265 s each on 16 vCPUs (AMD EPYC, Intel Xeon).", "HSE06 single point in our DFT code, 4 runs (164 atoms): 467 to 897 s each on 16 vCPUs (AMD EPYC, Intel Xeon)."]}